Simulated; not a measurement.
{"formula": "Tl2UPuS4", "space_group": "P2/m", "property": "magnetic ground state among collinear orders", "method": {"name": "r²SCAN+rVV10", "program": "dft", "known_error": "On compounds of Ce, Yb and the actinides in our tests, it told rightly whether a magnet has a net moment or is an antiferromagnet in 29 of 41, and gave moments to 30 of 43 that have no magnetic order."}, "notes": ["The moments are spins alone, and a site's is that within a sphere whose radius is about 0.4 of its atom's shortest bond.", "A label such as S1 counts that element's sites, in the structure's order.", "The values with spin–orbit coupling rest on a further run, with no atom moved and the spins started along c. All the others leave it out. A small change in an actinide's spin doesn't show that the coupling matters little.", "A partly filled 5f shell has several states in r²SCAN, and a calculation can end in one that is up to 0.1 eV per atom above the lowest, with another gap and another ranking of the magnetic orders.", "The moments on uranium and plutonium are the spins alone, without the orbital moment, which opposes the spin and is usually as large or larger. The real moments on uranium and plutonium, and their order, may be quite different, or they may vanish. With five 5f electrons plutonium's real moment is about 1 μB at most, and with six it is zero, so a larger spin here doesn't mean a larger real moment.", "r²SCAN+rVV10 can give a metal moments that are too large, or that the real one lacks, and can choose the wrong order."], "caution": "Some of these results are doubtful; see the notes after them.", "values": {"magnetic_order": "antiferromagnetic", "kind_of_order_is_decided_in_this_method": false, "net_moment_μB_per_formula_unit": 0.0, "site_moments_μB": {"U": [2.42, -2.42], "Pu": [4.85, -4.85], "S1": [0.05, -0.05], "S2": [0.05, -0.05]}, "with_spin_orbit": {"sizes_of_spin_moments_μB": {"U": 2.26, "Pu": 4.63}}, "without_it_on_the_same_k_points": {"sizes_of_spin_moments_μB": {"U": 2.42, "Pu": 4.84}}, "list_of_orders": [{"order": "the ground state's order (spins opposed in none of the U–U pairs at 4.08 Å, none of the Pu–Pu pairs at 4.08 Å, none of the Pu–U pairs at 4.09 Å, none of the U–U pairs at 7.10 Å and all of the Pu–U pairs at 7.81 Å)", "energy_meV_per_magnetic_atom": -1.0}, {"order": "spins opposed in none of the U–U pairs at 4.08 Å, none of the Pu–Pu pairs at 4.08 Å, none of the Pu–U pairs at 4.09 Å, none of the U–U pairs at 7.10 Å and half of the Pu–U pairs at 7.81 Å", "energy_meV_per_magnetic_atom": -0.5}, {"order": "parallel spins", "energy_meV_per_magnetic_atom": 0}, {"order": "spins opposed in all of the U–U pairs at 4.08 Å, all of the Pu–Pu pairs at 4.08 Å, half of the Pu–U pairs at 4.09 Å, all of the U–U pairs at 7.10 Å and half of the Pu–U pairs at 7.81 Å", "energy_meV_per_magnetic_atom": 31}, {"order": "Pu opposed to U (spins opposed in none of the U–U pairs at 4.08 Å, none of the Pu–Pu pairs at 4.08 Å, all of the Pu–U pairs at 4.09 Å, none of the U–U pairs at 7.10 Å and all of the Pu–U pairs at 7.81 Å)", "energy_meV_per_magnetic_atom": 37}]}, "structure": {"cell": {"a": 7.098, "b": 4.078, "c": 7.816, "beta": 107.74}, "sites": [["Tl", "1a", 0, 0, 0], ["Tl", "1e", 0.5, 0.5, 0], ["U", "1f", 0, 0.5, 0.5], ["Pu", "1g", 0.5, 0, 0.5], ["S", "2m", 0.2317, 0, 0.7031], ["S", "2n", 0.2635, 0.5, 0.2973]], "relaxed_in": "r²SCAN+rVV10", "starting_structure": "a calculated one from the Alexandria database"}, "ground_state": {"method": "r²SCAN+rVV10", "program": "dft", "energy_above_hull_meV_per_atom": 32}, "notes_on_the_results": {"notes": ["By their coarse meshes of k-points, the list's energies can be several meV off.", "The magnetic order is undecided, since the lowest states are too close to rank with confidence. One of them has a net moment of 8.0 μB per formula unit, and the values are for another. Spins are parallel out to 7.10 Å, and opposed in all of the Pu–U pairs at 7.81 Å and in all of the Pu–Pu pairs at 7.82 Å. The spins form alternating (001) layers, 7.4 Å apart.", "This is the lowest state found from 11 collinear starts. The list's distances and energies, per U or Pu atom, are from rougher runs with fewer k-points, on the structure relaxed from parallel spins. With the full k-points, and relaxed only where that promised a gain, this state lies 1.0 meV per U or Pu atom below parallel spins. Relaxing this order promised next to no gain, so its structure is the one to which the parallel start relaxed. The list leaves out further states, from +21 up.", "r²SCAN puts the filled 5f levels of uranium and plutonium too high and the empty ones too low, which can close a gap.", "Spin–orbit coupling takes the ground state's density of states at the Fermi level from 0.32 to 0.18 per eV per atom."]}}